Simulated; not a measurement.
{"formula": "CsGaHP3O10", "space_group": "P2/c", "property": "band gap", "method": {"name": "HSE06, without phonons or spin–orbit coupling, but for the values that name the coupling", "program": "dft"}, "structure": {"cell": {"a": 8.82, "b": 4.989, "c": 11.838, "beta": 117.06}, "sites": [["Cs", "2e", 0, 0.4893, 0.25], ["Ga", "2b", 0.5, 0.5, 0], ["H", "2a", 0, 0, 0], ["P", "2f", 0.5, 0.2609, 0.25], ["P", "4g", 0.2771, 0.0003, 0.0058], ["O", "4g", 0.0868, 0.0569, 0.9506], ["O", "4g", 0.3081, 0.2948, 0.496], ["O", "4g", 0.3552, 0.185, 0.9455], ["O", "4g", 0.3563, 0.0659, 0.1559], ["O", "4g", 0.4226, 0.4146, 0.3195]], "relaxed_in": "r²SCAN", "starting_structure": "a measured one from the Crystallography Open Database"}, "values": {"band_gap_eV": 7.01, "gap_type": "direct", "valence_top_at": "Γ", "conduction_bottom_at": "Γ", "least_direct_gap_eV": 7.01, "band_gap_with_spin_orbit_eV": 7.01}, "ground_state": {"method": "r²SCAN", "program": "dft", "energy_above_hull_meV_per_atom": 0, "band_gap_eV": 5.86, "magnetic_order": "none"}, "notes_on_the_results": {"notes": ["Spin–orbit coupling doesn't change the gap in r²SCAN on this structure, and so is taken not to change HSE06's."], "on_the_method": {"known_error": "In our tests on 19 crystals other than halides to which it gave over 6 eV, HSE06 missed the measured gap, mostly an edge of absorption, by 0.65 eV on average, and was usually too narrow."}}, "run_times": {"this_property": ["HSE06 single point with band energies (32 atoms, 12 k-points, bands at 6 k-points): 25 s on 16 vCPUs (AMD EPYC).", "r²SCAN+SOC single point with band energies (32 atoms, 24 k-points, with a search for the band edges over many further k-points): 25 s on 16 vCPUs (AMD EPYC).", "Together these used 13 vCPU-minutes.", "Of these, the runs added for a study of the band edges with spin–orbit coupling (methods run: r²SCAN+SOC) used 6.7 vCPU-minutes.", "A calculation may also rest on runs that weren't added for it."]}}